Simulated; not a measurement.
{"formula": "La3SbTe2", "space_group": "P-3m1", "property": "orbital make-up of the electronic states", "method": {"name": "r²SCAN+rVV10, with Löwdin's projections of the states", "program": "our DFT code", "known_error": "In our tests on 61 crystals, our DFT code and VASP agreed within 0.05 eV on a centre and 1 point on a share nine times in ten, but another choice of orbitals often changes a share by 10 to 60% of itself, and typically moves a centre by 0.1 eV, or by 0.3 for an early metal's d and 0.7 for a metal's p."}, "notes": ["Our DFT code projects the states on free atoms' orbitals, made orthogonal by Löwdin's method, and our own script averages over energy, so counts and shares are approximate.", "A shell's centre is the mean energy of the middle 80% of its filled states, over all its element's atoms, and its marks are the means around their 10% and 90% points. Its count includes its share of the bonds, so a formally empty shell has one too.", "Energies are from the Fermi level, and states are counted down to −12 eV, or −17 for La 5d, Sb 5s, Sb 5p, Te 5s and Te 5p. A shell may have gaps between its marks, so its centre is a mean and needn't be a level. Weight in a distant band can pull a mark far out, and the centre too.", "Densities of states are of both spins, and are converged to about 5%, except beside narrow peaks and in dips. Those at the Fermi level are averaged over about 0.1 eV, so beside a steep edge they take in its tail.", "The rest of the states lies in shells that aren't named, such as most elements' outer s, or in no orbital, as between the atoms. Most metals' empty p shells aren't projected on, so their neighbours' counts and shares take in part of that weight.", "The d shell of La is wide enough to take in part of the neighbours' states, so its weight in the filled states and at the Fermi level can be too high.", "The f shell of La is empty in the free atom, so its count is mixed in from other states, and its weight in the filled states and at the Fermi level depends much on the projection.", "These states are calculated without spin–orbit coupling, which would split Sb 5p and Te 5p."], "caution": "The crystal's structure or ground state is in some doubt; see the notes after the results.", "values": {"filled_shells": {"La 5d": {"electrons_per_atom": 2.1, "centre_eV": null, "lower_mark_eV": null, "upper_mark_eV": -0.3}, "La 4f": {"electrons_per_atom": 0.2, "centre_eV": -1.97, "lower_mark_eV": -4.1, "upper_mark_eV": -0.1}, "Sb 5s": {"electrons_per_atom": 1.5, "centre_eV": -9.29, "lower_mark_eV": -9.4, "upper_mark_eV": -9.1}, "Sb 5p": {"electrons_per_atom": 3.7, "centre_eV": -2.44, "lower_mark_eV": -3.3, "upper_mark_eV": -2.0}, "Te 5s": {"electrons_per_atom": 1.6, "centre_eV": -12.2, "lower_mark_eV": -12.4, "upper_mark_eV": -12.0}, "Te 5p": {"electrons_per_atom": 4.4, "centre_eV": -3.97, "lower_mark_eV": -4.8, "upper_mark_eV": -3.1}}, "states_at_the_fermi_level_per_eV_per_atom": 0.52, "mean_states_per_eV_per_atom_in_ranges_from_the_fermi_level": {"−1.5 to 0 eV": 0.22, "−0.3 to 0 eV": 0.45, "0 to 0.3 eV": 0.67, "0 to 1.5 eV": 2.41}, "shares_at_the_fermi_level_percent": {"La 5d": 72, "La 4f": 16, "Te 5p": 4, "Sb 5p": 3, "the rest": 6}, "states_at_the_fermi_level_per_eV_per_atom_of_its_element": {"La 5d": 0.75, "La 4f": 0.16, "Sb 5s": 0.002, "Sb 5p": 0.083, "Te 5s": 0.004, "Te 5p": 0.065}}, "structure": {"cell": {"a": 4.585, "c": 11.237}, "sites": [["La", "1a", 0, 0, 0], ["La", "2d", "1/3", "2/3", 0.3378], ["Sb", "1b", 0, 0, 0.5], ["Te", "2d", "1/3", "2/3", 0.8334]], "relaxed_in": "r²SCAN+rVV10", "starting_structure": "a calculated one from the Open Quantum Materials Database"}, "ground_state": {"method": "r²SCAN+rVV10", "program": "our DFT code", "energy_above_hull_meV_per_atom": 7, "magnetic_order": "none"}, "notes_on_the_results": {"notes": ["Part of La 5d lies far down, among the s bands, which pull its lower mark down to −8.0 eV, and can pull its centre too, which comes out at −2.95 eV, so neither is given as a value.", "Within 1.5 eV of the Fermi level the density of states, per eV and atom and averaged over about 0.1 eV, is highest (8.95) at the upper end of that range. Unaveraged, it is under 0.002, as in a gap or a very light band, from about −1.63 to −1.38 eV.", "The remaining notes are on the crystal's structure and ground state.", "The crystal lies 7 meV per atom above another structure of this formula, one from Alexandria in space group Immm."]}, "run_times": {"this_property": ["Our DFT code, r²SCAN+rVV10 single point with density of states (6 atoms, 324 k-points, 1,734-point k-mesh for the density of states): 10 s on 16 vCPUs (AMD EPYC)."]}}